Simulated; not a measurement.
{"formula": "GeSe", "space_group": "Pnma", "property": "a dopant's or impurity's charge states, levels and formation energy", "of": {"defect": "Ru on Ge's site"}, "series": ["Guests on Ge's site in GeSe (Pnma)", "Ru on Ge's site in different crystals"], "results": {"r²SCAN+rVV10": {"method": {"name": "r²SCAN+rVV10 supercell at one k-point, searched from several starting structures in PBEsol, corrected for its size, and set against HSE06's band edges, with the energies of the states that are stable or nearly so from a larger supercell of 96 atoms at four k-points", "program": "VASP 6.6.1 for the supercells and the alignment of the band edges, and our DFT code for the host's permittivities, gap in HSE06 and competing phases, with our own scripts for the search, the relaxations and the size correction", "known_error": "As it's run here, against 33 measured levels of 4d and 5d metals on a site (21 in Si or Ge), this method was 0.18 eV off on average, or 14% of the gap (35% at worst), and mostly too high, where guessing mid-gap is 26% off. Any that it didn't find in the gap (5) count as at its edge. That passed our mark. The tests of the method as it's run here weren't blind: the calculation, and our rules for which values count, were refined after results on those cases had been seen, though nothing was fitted to them. Formation energies were checked only for 8 interstitial 3d metals in Si, and were 0.43 eV (16%) from measured ones on average, and mostly too low.", "formation_energies": "They are VASP's, all raised by 0.01 eV, which is our DFT code's difference from it on single points at a charge of 0, each with its own elements. That is because VASP's PAW files here are lighter."}, "values": {"host_band_gap_in_HSE06_eV": 1.36, "stable_charges": [0, -1, -2], "further_charges_may_be_stable": true, "transition_levels": [{"charges": "0/-1", "above_valence_band_eV": 0.89, "below_conduction_band_eV": 0.46}, {"charges": "-1/-2", "above_valence_band_eV": 1.01, "below_conduction_band_eV": 0.35}], "formation_energy_with_fermi_level_at_valence_band_top_eV": {"0": 1.88, "-1": 2.77, "-2": 3.78}, "formation_energy_with_fermi_level_in_mid_gap_eV": 1.88, "growth_for_these_energies": {"favours_the_defect": "most", "chemical_potentials_from_elements_at_0_K_eV": {"Ru": -0.87, "Ge": 0.0}, "in_equilibrium_with": ["the phases into which the crystal would decompose, in its place", "elemental Ge", "solid Ru₂Ge₃ from the Materials Project"]}, "unpaired_electrons": {"0": 0, "-1": 1, "-2": null}}, "bader_charges": {"method": "Bader's partition of r²SCAN+rVV10's density in our DFT code, on VASP's structures and spins, in units of e. They are usually much smaller than formal charges.", "by_the_cell's_charge": {"0": {"guest": 0.28, "atom_that_it_replaces": 0.69, "nearest_neighbours": [{"element": "Ge", "count": 2, "mean_charge": 0.68, "in_the_perfect_crystal": 0.69}, {"element": "Se", "count": 4, "mean_charge": -0.59, "in_the_perfect_crystal": -0.69}]}, "−1": {"guest": 0.16, "atom_that_it_replaces": 0.69, "nearest_neighbours": [{"element": "Ge", "count": 2, "mean_charge": 0.63, "in_the_perfect_crystal": 0.69}, {"element": "Se", "count": 4, "mean_charge": -0.62, "in_the_perfect_crystal": -0.69}]}, "−2": {"guest": 0.04, "atom_that_it_replaces": 0.69, "nearest_neighbours": [{"element": "Ge", "count": 2, "mean_charge": 0.57, "in_the_perfect_crystal": 0.69}, {"element": "Se", "count": 4, "mean_charge": -0.65, "in_the_perfect_crystal": -0.69}]}}}, "second_code": {"method": "Our DFT code repeated the stable states in r²SCAN+rVV10 as single points on VASP's structures and spins, with its own PAW files and its own energies of the elements. It then searched each for a lower electronic state, with the spin free and the atoms held. The structures, the band edges, any change in a larger supercell and any hydrogen-like estimate are taken from the first calculation, so those aren't checked.", "levels_above_valence_band": {"(0/−1)": {"VASP_eV": 0.89, "dft_eV": 0.9, "difference_as_percent_of_the_gap": 0.7}, "(−1/−2)": {"VASP_eV": 1.01, "dft_eV": 1.04}}, "formation_energy_from_the_elements_in_mid_gap": {"VASP_eV": 0.99, "dft_eV": 1.01, "difference_as_percent": 1.5}, "search_by_charge": {"0": "It found no state more than 0.05 eV lower.", "−1": "It found no state more than 0.05 eV lower.", "−2": "It found no state more than 0.05 eV lower."}}, "g0w0": {"method": "Our DFT code ran G₀W₀ from r²SCAN, without spin–orbit coupling, on the host's own cell, with a k-mesh of 4×3×2, and on the defect's closed shells, with the supercell's 48 sites and one k-point. A closed shell's quasiparticle gives the level with the atoms held, and our own code corrects that for the cell's size, taking its charge as a point. VASP's energy of the relaxation that follows is added where an electron leaves, and subtracted where one arrives. A level that takes several electrons at once is the mean of its steps. These levels weren't converged in the cell's size or checked against measurements, and a d or f level can depend strongly on the functional from which G₀W₀ starts.", "host's_gap_eV": 1.49, "levels": {"(0/−1)": {"r²SCAN+rVV10's_level_as_percent_of_HSE06's_gap": 66, "G₀W₀'s_level_above_its_valence_band_eV": 1.08, "as_percent_of_its_gap": 73, "steps": [{"from_charge": 0, "to_charge": -1, "G₀W₀'s_level_with_the_atoms_held_eV": 1.32, "r²SCAN+rVV10's_relaxation_energy_eV": 0.32, "change_in_a_larger_supercell_eV": 0.08}]}, "(−1/−2)": {"r²SCAN+rVV10's_level_as_percent_of_HSE06's_gap": 74, "G₀W₀'s_level_above_its_valence_band_eV": 1.14, "as_percent_of_its_gap": 76, "steps": [{"from_charge": -2, "to_charge": -1, "G₀W₀'s_level_with_the_atoms_held_eV": 0.73, "r²SCAN+rVV10's_relaxation_energy_eV": 0.27, "change_in_a_larger_supercell_eV": 0.14}]}}}}, "HSE06": {"method": {"name": "HSE06 supercell at one k-point, with the atoms relaxed from where r²SCAN+rVV10 left them after a search in PBEsol, and corrected for its size, with r²SCAN+rVV10's changes of energy in a larger supercell of 96 atoms at four k-points", "program": "Our DFT code, after the semilocal runs in VASP 6.6.1, with our own scripts for the search, the relaxations and the size correction", "known_error": "As it's run here, against 33 measured levels of 4d and 5d metals on a site (21 in Si or Ge), this method was 0.12 eV off on average, or 10% of the gap (32% at worst), and mostly too high, where guessing mid-gap is 26% off. Any that it didn't find in the gap (6) count as at its edge. That passed our mark. The tests of the method as it's run here weren't blind: the calculation, and our rules for which values count, were refined after results on those cases had been seen, though nothing was fitted to them."}, "values": {"host_band_gap_eV": 1.37, "stable_charges": [0, -1, -2], "further_charges_may_be_stable": true, "transition_levels": [{"charges": "0/-1", "above_valence_band_eV": 1.03, "below_conduction_band_eV": 0.34}, {"charges": "-1/-2", "above_valence_band_eV": 1.14, "below_conduction_band_eV": 0.22}]}}, "DD-RSH-CAM": {"method": {"name": "DD-RSH-CAM supercell at one k-point, with the atoms relaxed from where r²SCAN+rVV10 left them after a search in PBEsol, and corrected for its size, with r²SCAN+rVV10's changes of energy in a larger supercell of 96 atoms at four k-points", "program": "Our DFT code, after the semilocal runs in VASP 6.6.1, with our own scripts for the search, the relaxations and the size correction", "known_error": "As it's run here, against 31 measured levels of 4d and 5d metals on a site (21 in Si or Ge), this method was 0.17 eV off on average, or 13% of the gap (32% at worst), and mostly too high, where guessing mid-gap is 25% off. Any that it didn't find in the gap (6) count as at its edge. That passed our mark. It gave no value for 2 more. The tests of the method as it's run here weren't blind: the calculation, and our rules for which values count, were refined after results on those cases had been seen, though nothing was fitted to them."}, "values": {"host_band_gap_eV": 1.31, "stable_charges": [0, -1, -2], "further_charges_may_be_stable": true, "transition_levels": [{"charges": "0/-1", "above_valence_band_eV": 1.04, "below_conduction_band_eV": 0.27}, {"charges": "-1/-2", "above_valence_band_eV": 1.17, "below_conduction_band_eV": 0.13}]}}}, "formation_energy_from_the_elements_in_mid_gap": {"about": "The guest comes from its element at 0 K, and any atom that it replaces returns to its own, so no compound limits their chemical potentials. The Fermi level is in the middle of HSE06's gap, and each method has its own lowest charge there. The elements have r²SCAN's structures and magnetic orders in each method, but for weak moments and moves worth under 0.05 eV, and any change that r²SCAN found in a larger supercell is added in each. Unless it's noted otherwise, the r²SCAN and rev-vdW-DF2 values are VASP's, shifted by our DFT code's difference from it on single points in r²SCAN. The HSE06 value comes from the same code and supercells as its levels, with no dispersion forces. The rev-vdW-DF2 value comes from single points in VASP on r²SCAN's structures and spins, at each charge within 0.5 eV of the lowest in r²SCAN. HSE06's and rev-vdW-DF2's formation energies haven't been checked against measurements. HSE06's value rests on elemental Ru, and a hybrid is poorly suited to a metal with partly filled d bands.", "r²SCAN+rVV10": {"program": "VASP, shifted towards our DFT code", "charge": 0, "energy_eV": 1.01}, "HSE06": {"program": "our DFT code", "charge": 0, "energy_eV": 0.45, "by_charge_with_fermi_level_at_valence_band_top_eV": {"0": 0.45, "−1": 1.48, "−2": 2.62}}, "rev-vdW-DF2": {"program": "VASP, shifted towards our DFT code", "charge": 0, "energy_eV": 1.36}, "agreement": {"on_the_sign": "they agree", "spread_eV": 0.91, "spread_as_percent_of_the_mean_size": 97}}, "explaining_quantities": {"about": "These are for the first supercell, and the charges that came out stable, except those whose energy is only an estimate. Each functional relaxes from the last one's structure, and stops once it's predicted to gain under 8 meV more (16 in r²SCAN, after its first step), so distances may be a few hundredths of an Å off its own minimum, or still the last one's. One k-point can split bonds that should be equal, by as much as 6% for a soft centre in a narrow gap, and so a splitting of that size doesn't show a real distortion. A guest's move off its site may be false too. Orbitals are Kohn–Sham ones at the supercell's one k-point, which misses the band edges, and count from that functional's own valence-band top with no correction for the cell's charge, so they aren't transition levels. The nearest atoms needn't all be bonded.", "host_band_edges_on_r²SCAN+rVV10's_structure_with_the_mean_potentials_aligned": {"r²SCAN+rVV10": {"valence_band_top_eV": 0.0, "conduction_band_bottom_eV": 1.02}, "HSE06": {"valence_band_top_eV": -0.15, "conduction_band_bottom_eV": 1.21}}, "host_static_permittivity_in_r²SCAN_principal_values": [16.9, 17.6, 22.3], "r²SCAN+rVV10": {"moments_and_shares": "within VASP's atomic spheres", "nearest_atoms_of_the_replaced_atom_Å": {"Se": [2.54, 2.55, 2.56]}, "by_charge": {"0": {"nearest_atoms_Å": {"Se": [2.53, 2.56, 2.6], "Ge": [2.57, 2.58]}, "guest_off_its_site_Å": 1.02, "largest_move_of_a_host_atom_Å": 0.99, "the_cell's_moment_μB": 0, "highest_filled_orbital": {"eV": -0.15, "percent_on_the_guest": 6}, "lowest_empty_orbital": {"eV": 0.9, "percent_on_the_guest": 44}}, "-1": {"nearest_atoms_Å": {"Ge": [2.52], "Se": [2.52, 2.53, 2.58, 2.61]}, "guest_off_its_site_Å": 1.01, "largest_move_of_a_host_atom_Å": 0.98, "the_cell's_moment_μB": 1, "moment_on_the_guest_μB": 0.36, "highest_filled_orbital": {"eV": 0.22, "percent_on_the_guest": 30}, "lowest_empty_orbital": {"eV": 0.78, "percent_on_the_guest": 39}}, "-2": {"is_settled": false, "nearest_atoms_Å": {"Se": [2.52, 2.56, 2.57, 2.64]}, "guest_off_its_site_Å": 1.01, "largest_move_of_a_host_atom_Å": 0.97, "the_cell's_moment_μB": 0, "highest_filled_orbital": {"eV": 0.29, "percent_on_the_guest": 31}, "lowest_empty_orbital": {"eV": 0.99, "percent_on_the_guest": 33}}}}, "HSE06": {"moments_and_shares": "Hirshfeld's and Voronoi's, in our DFT code", "nearest_atoms_of_the_replaced_atom_Å": {"Se": [2.53, 2.55, 2.56]}, "by_charge": {"0": {"nearest_atoms_Å": {"Se": [2.53, 2.57], "Ge": [2.59, 2.6]}, "guest_off_its_site_Å": 1.02, "largest_move_of_a_host_atom_Å": 1.01, "the_cell's_moment_μB": 0, "highest_filled_orbital": {"eV": -0.16, "percent_on_the_guest": 2}, "lowest_empty_orbital": {"eV": 1.48, "percent_on_the_guest": 29}}, "-1": {"nearest_atoms_Å": {"Ge": [2.54], "Se": [2.52, 2.55, 2.6]}, "guest_off_its_site_Å": 1.03, "largest_move_of_a_host_atom_Å": 1.02, "the_cell's_moment_μB": 1, "moment_on_the_guest_μB": 0.36, "highest_filled_orbital": {"eV": 0.28, "percent_on_the_guest": 18}, "lowest_empty_orbital": {"eV": 1.29, "percent_on_the_guest": 23}}, "-2": {"nearest_atoms_Å": {"Ge": [2.42], "Se": [2.54, 2.55, 2.63]}, "guest_off_its_site_Å": 1.05, "largest_move_of_a_host_atom_Å": 1.02, "the_cell's_moment_μB": 0, "highest_filled_orbital": {"eV": 0.34, "percent_on_the_guest": 18}, "lowest_empty_orbital": {"eV": 1.48, "percent_on_the_guest": 19}}}}, "DD-RSH-CAM": {"moments_and_shares": "Hirshfeld's and Voronoi's, in our DFT code", "nearest_atoms_of_the_replaced_atom_Å": {"Se": [2.54, 2.56, 2.56]}, "by_charge": {"0": {"nearest_atoms_Å": {"Se": [2.52, 2.57], "Ge": [2.62, 2.62]}, "guest_off_its_site_Å": 1.0, "largest_move_of_a_host_atom_Å": 0.99, "the_cell's_moment_μB": 0, "highest_filled_orbital": {"eV": -0.14, "percent_on_the_guest": 2}, "lowest_empty_orbital": {"eV": 1.54, "percent_on_the_guest": 26}}, "-1": {"nearest_atoms_Å": {"Ge": [2.57], "Se": [2.56, 2.6]}, "guest_off_its_site_Å": 1.02, "largest_move_of_a_host_atom_Å": 1.01, "the_cell's_moment_μB": 1, "moment_on_the_guest_μB": 0.43, "highest_filled_orbital": {"eV": 0.27, "percent_on_the_guest": 18}, "lowest_empty_orbital": {"eV": 1.35, "percent_on_the_guest": 19}}, "-2": {"nearest_atoms_Å": {"Ge": [2.44], "Se": [2.53, 2.55, 2.62]}, "guest_off_its_site_Å": 1.05, "largest_move_of_a_host_atom_Å": 1.02, "the_cell's_moment_μB": 0, "highest_filled_orbital": {"eV": 0.34, "percent_on_the_guest": 17}, "lowest_empty_orbital": {"eV": 1.48, "percent_on_the_guest": 17}}}}}, "structure": {"host": {"relaxed_in": "r²SCAN+rVV10", "relaxed_by": "our DFT code", "cell": {"a": 10.967, "b": 3.797, "c": 4.549}, "sites": [["Ge", "4c", 0.1245, 0.25, 0.1161], ["Se", "4c", 0.3517, 0.25, 0.9891]], "starting_structure": "a measured one from the Crystallography Open Database"}, "defect_in_r²SCAN+rVV10": {"supercell_vectors_Å": [[0.0, -3.797, -9.098], [0.0, -11.391, 0.0], [-10.967, 0.0, -4.549]], "the_16_nearest_atoms_from_the_guest_by_charge_Å": {"0": [["Se", -1.93, -0.03, 1.6], ["Se", 0.99, 1.87, 1.4], ["Se", 1.02, -1.88, 1.4], ["Ge", -1.4, -1.62, -1.42], ["Ge", -1.49, 1.61, -1.37], ["Se", 2.46, 0.0, -0.85], ["Se", -2.04, 0.01, -3.22], ["Ge", 0.81, 3.77, -0.27], ["Ge", 0.77, -3.79, -0.26], ["Se", 1.23, 1.92, -3.4], ["Se", 1.22, -1.94, -3.4], ["Ge", -1.66, 1.95, 3.25], ["Ge", 1.02, -0.06, 4.05], ["Ge", -1.61, -1.98, 3.31], ["Ge", 3.54, 1.84, 1.73], ["Ge", 3.58, -1.8, 1.69]], "-1": [["Ge", -1.2, 1.62, -1.36], ["Se", -1.98, 0.07, 1.56], ["Ge", -1.45, -1.45, -1.47], ["Se", 0.95, 1.93, 1.33], ["Se", 2.42, 0.03, -0.89], ["Se", 1.08, -1.89, 1.43], ["Ge", 0.74, -3.7, -0.28], ["Se", -2.03, 0.14, -3.3], ["Ge", 0.72, 3.84, -0.34], ["Ge", 0.99, 0.04, 3.93], ["Se", 1.2, -1.87, -3.49], ["Se", 1.18, 1.99, -3.46], ["Ge", -1.74, 2.06, 3.2], ["Ge", -1.81, -1.89, 3.42], ["Ge", 3.51, 1.92, 1.65], ["Se", -3.88, -1.74, -0.83]], "-2, not settled": [["Ge", -1.0, 1.74, -1.33], ["Ge", -1.43, -1.26, -1.48], ["Se", -2.0, 0.1, 1.54], ["Se", 0.93, 2.02, 1.27], ["Se", 2.4, 0.04, -0.9], ["Se", 1.14, -1.89, 1.45], ["Ge", 0.72, -3.67, -0.26], ["Se", -2.02, 0.21, -3.37], ["Ge", 0.95, 0.1, 3.87], ["Ge", 0.63, 3.97, -0.42], ["Se", 1.16, -1.84, -3.53], ["Ge", -1.78, 2.09, 3.17], ["Se", 1.16, 2.02, -3.51], ["Ge", 3.48, 1.97, 1.58], ["Se", -3.86, -1.69, -0.89], ["Ge", -1.87, -1.86, 3.46]]}}}, "notes": {"on all the methods": ["Charges from +2 to −2 were calculated, in a supercell of 48 atoms whose images lie 9.9 Å apart. There, at one mean-value k-point, away from Γ, VASP relaxed 68 defect structures with PBEsol, and then, with r²SCAN+rVV10, the best at each charge that the defect held. A relaxation stops, often at its first step in the second functional, once it is predicted to gain under 4 meV more in the first or 8 meV in the second (16 after its first step), and that gain is counted. One that runs out of steps may have up to 50 meV left. The size correction (after Kumagai and Oba) uses a static permittivity of 17 to 22 by axis. Of the structures in PBEsol, 36 began from random distortions, at charges of 0, −1 and −2, and one of these came to no usable end. Where PBEsol left other forms near the best there, the lowest few were relaxed in r²SCAN+rVV10 too. That stage found no clearly lower state that is counted. Since the first supercell's size can decide between close structures, one more of them, at a charge of −2, was relaxed in r²SCAN+rVV10 in a larger one too. No clearly lower state came of that.", "An electron that might trap itself beside it wasn't sought.", "Only the nearest neighbours are listed, so longer bonds may be left out.", "Every value leaves out spin–orbit coupling, which in r²SCAN+rVV10 narrows the host's gap by 0.02 eV (2%).", "The host was relaxed with its symmetry kept. On a coarser k-mesh that both codes took, VASP's gap with the supercell's PAW files differs from our DFT code's in HSE06 by −0.004 eV (−0.3%), and in DD-RSH-CAM by +0.037 eV (+2.8%).", "DD-RSH-CAM's share of exact exchange comes from the electronic permittivity in r²SCAN, and wasn't made self-consistent. Fitted to the screening in the random-phase approximation on r²SCAN's bands, its inverse range is 1.23 Å⁻¹.", "The search can still miss a lower structure. In 91 settled defects of a random sample, twelve further random starting structures at each charge that they held lowered the least energy at some Fermi level by over 0.1 eV in 11, in r²SCAN's first supercell. The median of those falls was 0.4 eV (17% of the gap), and the largest 1.9 eV. Counting unstable charges too, 27 of 424 states fell by over 0.1 eV. This record's values include no such further random structures.", "To scale any error here, 0.1 eV is 7.4% of this crystal's gap in HSE06. The tests and other runs of ours that the methods' notes cite mostly used earlier builds of the programs."], "on r²SCAN+rVV10": ["Aligned by the mean electrostatic potential, HSE06's valence-band top lies 0.15 eV below r²SCAN+rVV10's, and its conduction-band bottom 0.19 eV above r²SCAN+rVV10's, whose gap is 1.02 eV with the supercell's settings. Unless it is said below, a deep level stays put while those edges move, so its depth changes by that edge's shift.", "With r²SCAN+rVV10, VASP also relaxed the states that are stable or nearly so in a larger supercell, of 96 atoms whose images lie 14.2 Å apart, and corrected them likewise. That changed their energies by +0.31 eV at 0, +0.39 eV at −1 and +0.53 eV at −2. In that cell they and the perfect crystal were last relaxed with four k-points in place of one, which by itself changed their energies by up to 0.05 eV. The results include those changes, while the structures and the relaxation that follows a capture are the first cell's. Any other charge takes the change of the nearest one that was repeated. Counting from the valence-band top, the first cell alone gave (0/−1) at 0.81 eV; (−1/−2) at 0.87 eV. A still larger cell might move (−1/−2) and the formation energy by up to as much again, either way.", "No positive state was found to be stable in the gap (though the crossing (+2/0) lies only 0.28 eV inside the valence band).", "These energies put the crystal 12 meV per atom above its competing phases of other formulas, which is within the functional's error, so it is taken as level with them, which narrows the chemical potentials' range or fixes them.", "At a charge of −1 the defect can capture a hole from the valence-band top, which frees 0.89 eV. The atoms then move, by 7.4 amu^½ Å in mass-weighted distance, and give 0.40 eV to phonons, so the emission peaks at 0.50 eV. Of that relaxation, 0.03 eV is the correction for the cell's size, mostly for the ions' polarisation beyond it. The motion and its forces are only those within the cell. By the forces that set off that motion, the phonons' mean energy is 13 meV, and so the Huang–Rhys factor is 31. That makes the band 0.17 eV wide at half its height in the cold, and 0.34 eV at 300 K. The two states' parabolas cross 0.15 eV up, which is the classical barrier to capture without light. Any error in HSE06's gap passes into these energies. Stiff modes rule the phonons' mean energy, so the Huang–Rhys factor is a lower bound. This isn't the light of a transition within Ru's own d or f shells, which wasn't calculated. In our tests of an earlier version of this method in GaN, emission peaks were 0.15 to 0.9 eV too low, or 4 to 26% of its gap.", "At a charge of +2 at least one starting structure didn't settle, or moved atoms too far out for this cell, and is left out. Where Ru has a partly filled d or f shell, its levels are less sure, since r²SCAN misplaces such a shell. The spin isn't settled, since in the first supercell, with two unpaired electrons the charge of −2 lies only about 0.14 eV higher than with none. The search stops at a charge of −2, though the defect may have room for more electrons. So a level may be missing, and the formation energy too high where the Fermi level is high. Runs beyond it were made, but some didn't settle or moved atoms too far out for this cell.", "At a charge of +2, where it isn't stable, the last carriers may be the band's own, which only so small a cell holds near the defect. The charge −1 is stable by only 0.06 eV, which is within this method's error, so it may not be stable at all.", "The chemical potentials rest on energies at 0 K in r²SCAN+rVV10, by our DFT code, of the elements, the host and any competing phases, each relaxed within its symmetry and searched for lower magnetic states in small cells. Those phases were picked from lists of known and predicted crystals by earlier calculations and learned potentials' estimates, so one may have been missed. Unmeasured cells that seem to be only the host with a little of the guest weren't counted."], "on HSE06": ["Our DFT code then relaxed the perfect cell and five of the defect's structures in HSE06, on the same lattice but without dispersion forces. The perfect cell's atoms moved by up to 0.01 Å, which gained 0.01 eV, and the defect's structures were given the same moves beforehand. The valence-band top and the gap of 1.37 eV are HSE06's by our DFT code for the crystal's own cell, whose atoms were relaxed likewise, but on a k-mesh and with its symmetry kept. That widened the gap by 0.01 eV.", "At each structure's end our DFT code searched for a lower electronic state, with the net spin free. The atoms were held in that search, so it can miss a state that is lower only once they have moved. For the states that count it found none more than 0.03 eV lower.", "With r²SCAN+rVV10, VASP also relaxed the states that are stable or nearly so in a larger supercell, of 96 atoms whose images lie 14.2 Å apart, and corrected them likewise. That changed their energies by +0.31 eV at 0, +0.39 eV at −1 and +0.53 eV at −2. In that cell they and the perfect crystal were last relaxed with four k-points in place of one, which by itself changed their energies by up to 0.05 eV. HSE06 wasn't run in that cell, and its energies at those charges are given the same changes. A still larger cell might move a level by up to as much again, either way. Any other charge takes the change of the nearest one that was repeated.", "No positive state was found to be stable in the gap (though the crossing (+2/0) lies only 0.16 eV inside the valence band).", "Counting from the valence-band top, the study from r²SCAN+rVV10's energies, in HSE06's gap of 1.36 eV on r²SCAN's structure, has (0/−1) at 0.89 eV; (−1/−2) at 1.01 eV.", "At a charge of 0, it has 4 Se at 2.50 to 2.57 Å and 2 Ge at 2.60 Å, where Ge had 3 Se at 2.55 Å, and lies 1.0 Å off the site, and one Se atom has moved 1.0 Å towards the defect's site.", "The defect's own relaxation in HSE06 gained 0.04 eV at +2, 0.04 eV at 0, 0.03 eV at −1 and 0.04 eV at −2.", "The atoms then move, by 7.7 amu^½ Å in mass-weighted distance, and give 0.42 eV to phonons, so the emission peaks at 0.61 eV. Of that relaxation, 0.03 eV is the correction for the cell's size, mostly for the ions' polarisation beyond it. The motion and its forces are only those within the cell. By the forces that set off that motion, the phonons' mean energy is 13 meV, and so the Huang–Rhys factor is 33. That makes the band 0.17 eV wide at half its height in the cold, and 0.35 eV at 300 K. The two states' parabolas cross 0.22 eV up, which is the classical barrier to capture without light. Any error in HSE06's gap passes into these energies. Stiff modes rule the phonons' mean energy, so the Huang–Rhys factor is a lower bound. This isn't the light of a transition within Ru's own d or f shells, which wasn't calculated. This hybrid's light, as it's calculated here, wasn't checked against measurement.", "At a charge of +2 at least one starting structure didn't settle, or moved atoms too far out for this cell, and is left out. Where Ru has a partly filled d or f shell, its levels are less sure, since its starting structures and spins come from semilocal functionals, and a hybrid too can misplace such a shell. That near the conduction-band bottom, and at so high a charge, (−1/−2) may not lie in the gap at all, given the error of the correction for the cell's size. The search stops at a charge of −2, though the defect may have room for more electrons. So a level may be missing where the Fermi level is high. Runs beyond it were made, but some didn't settle or moved atoms too far out for this cell.", "The charge −1 is stable by only 0.05 eV, which is within this method's error, so it may not be stable at all."], "on DD-RSH-CAM": ["Our DFT code then relaxed the perfect cell and five of the defect's structures in DD-RSH-CAM, on the same lattice but without dispersion forces. The perfect cell's atoms moved by up to 0.01 Å, which gained 0.01 eV, and the defect's structures were given the same moves beforehand. The valence-band top and the gap of 1.31 eV are DD-RSH-CAM's by our DFT code for the crystal's own cell, whose atoms were relaxed likewise, but on a k-mesh and with its symmetry kept. That hardly changed the gap. DD-RSH-CAM's share of exact exchange falls from 100% at short range to 8% at long range, which is the inverse of the crystal's electronic permittivity, and is half way between at 0.4 Å.", "At each structure's end our DFT code searched for a lower electronic state, with the net spin free. The atoms were held in that search, so it can miss a state that is lower only once they have moved. For the states that count it found none more than 0.03 eV lower.", "With r²SCAN+rVV10, VASP also relaxed the states that are stable or nearly so in a larger supercell, of 96 atoms whose images lie 14.2 Å apart, and corrected them likewise. That changed their energies by +0.31 eV at 0, +0.39 eV at −1 and +0.53 eV at −2. In that cell they and the perfect crystal were last relaxed with four k-points in place of one, which by itself changed their energies by up to 0.05 eV. DD-RSH-CAM wasn't run in that cell, and its energies at those charges are given the same changes. A still larger cell might move a level by up to as much again, either way. Any other charge takes the change of the nearest one that was repeated.", "No positive state was found to be stable in the gap (though the crossing (+2/0) lies only 0.10 eV inside the valence band).", "Counting from the valence-band top, the study from r²SCAN+rVV10's energies, in HSE06's gap of 1.4 eV, has (0/−1) at 0.89 eV; (−1/−2) at 1.01 eV. That puts (0/−1) 0.46 eV and (−1/−2) 0.35 eV below HSE06's conduction-band bottom.", "The defect's own relaxation in DD-RSH-CAM gained 0.04 eV at +2, 0.04 eV at 0, 0.04 eV at −1 and 0.04 eV at −2.", "The atoms then move, by 7.6 amu^½ Å in mass-weighted distance, and give 0.41 eV to phonons, so the emission peaks at 0.63 eV. Of that relaxation, 0.03 eV is the correction for the cell's size, mostly for the ions' polarisation beyond it. The motion and its forces are only those within the cell. By the forces that set off that motion, the phonons' mean energy is 12 meV, and so the Huang–Rhys factor is 33. That makes the band 0.17 eV wide at half its height in the cold, and 0.34 eV at 300 K. The two states' parabolas cross 0.25 eV up, which is the classical barrier to capture without light. Any error in DD-RSH-CAM's gap passes into these energies. Stiff modes rule the phonons' mean energy, so the Huang–Rhys factor is a lower bound. This isn't the light of a transition within Ru's own d or f shells, which wasn't calculated. This hybrid's light, as it's calculated here, wasn't checked against measurement.", "At a charge of +2 at least one starting structure didn't settle, or moved atoms too far out for this cell, and is left out. Where Ru has a partly filled d or f shell, its levels are less sure, since its starting structures and spins come from semilocal functionals, and a hybrid too can misplace such a shell. That near the conduction-band bottom, and at so high a charge, (−1/−2) may not lie in the gap at all, given the error of the correction for the cell's size. The search stops at a charge of −2, though the defect may have room for more electrons. So a level may be missing where the Fermi level is high. Runs beyond it were made, but some didn't settle or moved atoms too far out for this cell.", "The charge −1 is stable by only 0.06 eV, which is within this method's error, so it may not be stable at all."]}, "run_times": ["HSE06 single point, with a search for lower states, in our DFT code, 2 runs (48 atoms): 265 to 456 s each on 8 vCPUs (Intel Xeon).", "HSE06 relaxation, with a search for lower states, in our DFT code, 6 runs (48 atoms): 280 to 1,462 s each on 8 vCPUs (Intel Xeon).", "HSE06 band edges of the host in our DFT code, 2 runs (8 atoms): 19 to 24 s each on 16 vCPUs (Intel Xeon).", "HSE06 relaxation of the host's own cell in our DFT code (8 atoms): 38 s on 8 vCPUs (Intel Xeon).", "DD-RSH-CAM single point, with a search for lower states, in our DFT code, 2 runs (48 atoms): 310 to 452 s each on 8 vCPUs (Intel Xeon).", "DD-RSH-CAM relaxation, with a search for lower states, in our DFT code, 6 runs (48 atoms): 173 to 3,250 s each on 8 vCPUs (AMD EPYC, Intel Xeon).", "DD-RSH-CAM band edges of the host in our DFT code, 2 runs (8 atoms): 24 to 37 s each on 16 vCPUs (Intel Xeon).", "DD-RSH-CAM relaxation of the host's own cell in our DFT code (8 atoms): 96 s on 8 vCPUs (Intel Xeon).", "HSE06 single point of a reference in our DFT code, 2 runs (2 atoms): 18 to 35 s each on 8 vCPUs (AMD EPYC).", "r²SCAN+rVV10 single point, with a search for lower states, in our DFT code, 4 runs (48 atoms): 36 to 167 s each on 8 vCPUs (AMD EPYC, Intel Xeon).", "r²SCAN+rVV10 single point of a reference in our DFT code, 2 runs (2 atoms): 3 to 4 s each on 8 vCPUs (AMD EPYC).", "G₀W₀ of the host in our DFT code (8 atoms): 31 s on 16 vCPUs (Intel Xeon).", "G₀W₀ of a doped supercell in our DFT code, 2 runs (48 atoms): 93 to 95 s each on 16 vCPUs (Intel Xeon)."]}